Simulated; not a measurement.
{"formula": "SrCrVO5", "space_group": "C2/c", "property": "magnetic ground state among collinear orders", "method": {"name": "r²SCAN+U (U = 1 eV on Cr and 1 eV on V)", "program": "dft", "known_error": "On oxides and halides with a U in our tests, it told rightly whether a magnet has a net moment or is an antiferromagnet in 158 of 184, missed measured ordered moments by 0.3 μB on average, and gave an order to 10 of 11 that really have none. Its competing phases and elements may have used any of our builds. Put on one zero, their energies agreed within 0.13 meV per atom in nine of ten, but about one magnetic run in fifty ended in another state."}, "notes": ["The moments are spins alone, and a site's is that within a sphere whose radius is about 0.4 of its atom's shortest bond.", "In our tests on oxides, the gap in r²SCAN with a U missed measured ones by 0.5 eV on average, and was about as often too wide as too narrow."], "caution": "Some of these results are doubtful; see the notes after them.", "structure": {"cell": {"a": 6.864, "b": 9.081, "c": 7.202, "beta": 113.58}, "sites": [["Sr", "4e", 0, 0.3234, 0.25], ["Cr", "4a", 0, 0, 0], ["V", "4e", 0, 0.6861, 0.25], ["O", "4e", 0, 0.0634, 0.25], ["O", "8f", 0.0989, 0.2064, 0.61], ["O", "8f", 0.1901, 0.4283, 0.9108]], "relaxed_in": "r²SCAN+U (U = 1 eV on Cr and 1 eV on V)", "starting_structure": "a calculated one from the Alexandria database"}, "values": {"magnetic_order": "antiferromagnetic", "kind_of_order_is_decided_in_this_method": true, "net_moment_μB_per_formula_unit": 0.0, "site_moments_μB": {"Cr": [2.26, -2.26]}, "list_of_orders": [{"order": "spins opposed in all of the Cr–Cr pairs at 3.60 Å and all at 5.70 Å", "energy_meV_per_magnetic_atom": -39}, {"order": "the ground state's order (spins opposed in all of the Cr–Cr pairs at 3.60 Å and none at 5.70 Å)", "energy_meV_per_magnetic_atom": -39}, {"order": "spins opposed in all of the Cr–Cr pairs at 3.60 Å and half at 5.70 Å", "energy_meV_per_magnetic_atom": -38}, {"order": "spins opposed in half of the Cr–Cr pairs at 3.60 Å and all at 5.70 Å", "energy_meV_per_magnetic_atom": -20}, {"order": "parallel spins", "energy_meV_per_magnetic_atom": 0}]}, "ground_state": {"method": "r²SCAN+U", "program": "dft", "energy_above_hull_meV_per_atom": 76}, "notes_on_the_results": {"notes": ["By their coarse meshes of k-points, the list's energies can be several meV off.", "In a separate calculation of its elastic constants at 0 K, a strain lowered the structure's energy, so it came out mechanically unstable. These values are for it undistorted.", "Spins are opposed in all of the Cr–Cr pairs at 3.60 Å. The spins form alternating (001) layers, 3.3 Å apart. The pairs that O bridges at over 140° are Cr–O–Cr at 3.60 Å (145°), all opposed.", "This is the lowest state found from 13 collinear starts. The list's distances and energies, per Cr, are from rougher runs with fewer k-points, on the structure relaxed from parallel spins. With the two compared states relaxed and with the full k-points, this state lies 45 meV per Cr below parallel spins. The order that is lowest in the list has no final run to set against this one, so the pattern of the opposed spins is in doubt. The list leaves out further states, from −20 up. In the list, the state at 0 is a metal."]}}